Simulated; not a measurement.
{"material": "amorphous Hf₀.₈Al₀.₂O₁.₃₈N₀.₃₅ on monolayer WSe₂", "family": "amorphous insulators on monolayer channels", "design": {"channel": "WSe2", "host": "Hf", "guest": "Al", "share": 0.2, "nitrogen": 0.2}, "what": "one periodic stack of amorphous Hf₀.₈Al₀.₂O₁.₃₈N₀.₃₅ and monolayer WSe₂, with two interfaces", "formula": "Al9Hf37W12H8N17O66Se24", "method": "A stack is periodic, with one perfect trigonal prismatic sheet of 12 formula units between the two faces of a film of the insulator. The film was melted and quenched alone by the learned potential PET-MAD, with every mass set to 25 u, and four hydrogens on each face, which extra anions balance (two H₂O in an oxide). Restraints kept it within 21 Å, the anions apart, and each hydrogen on an anion near its face. That potential, with D3's dispersion, laid the sheet on the film and set the stack's height. Then r²SCAN+rVV10 relaxed its atoms for up to about eight steps at Γ, and r²SCAN at one other k-point lined up the sheet and the film's middle by the potentials at their atoms. The insulator's edges are medians over 6 cells of the glass alone, which PET-MAD quenched and r²SCAN relaxed. They are from PBE0 with 1/ε∞ of exact exchange, in one snapshot of PET-MAD's zero-point and 300 K vibrations. The sheet is cut from the 2H crystal, as r²SCAN+rVV10 relaxes that. Its edges are the free sheet's in HSE06, each moved as spin–orbit coupling moves r²SCAN's. The code is our DFT code, but for the crystal, the spin–orbit shifts and the glass's ε∞, which are VASP's.", "check_against_measurements": {"summary": "This method failed its check, against 20 barriers for holes by photoemission on MoS₂ and WS₂ of one or more layers. A change of insulator was 1.31 eV off (root mean square), where 0.5 was allowed and predicting no change gives 1.28. The values were 1.0 eV off, and the worst, one each of TiO₂ and ZnO, 2.5 eV. Three changes of channel on silica were 0.95 eV off, against 0.57. Six conduction edges by internal photoemission were from 0.4 eV too low to 1.4 eV too high. These figures are from before hydrogen was tethered to the anions in the melt. The channel's gap, which the barrier for electrons subtracts, is unchecked, as are the density, the permittivity and the bonds.", "properties": {}}, "caveats": ["The barriers rest on the dipoles of the film's faces, which the potential and the assumed amount of hydrogen set, and the standard errors leave that out. The potential feels no long-range field, and nothing keeps a film unpolarised. So a stack's barriers are for the film's middle, between faces whose own can differ by 2 eV. An insulator that is grown on a sheet may meet it quite differently, and its screening of the sheet's gap isn't included.", "A stack has a gap if r²SCAN gives it over 0.3 eV at its one k-point. The others are averaged in, and the mean is unsound if they are the majority.", "By our own rule, a cell is partly crystallised if its cations' strongest Bragg peak is over half a perfect crystal's. Glassy ones have 0.15 to 0.4 of it, and some lie between.", "The hybrid's gaps of these glasses can miss those of real films by about 2 eV either way. Silica's is 9.9 eV against a measured 8.9 (Afanas'ev and Stesmans, 2000).", "The quick quench leaves defects in some films, such as molecules of water, or silicon with under four anions."], "this_stack": {"electron_barrier_ev": 1.425, "hole_barrier_ev": 1.683, "r2scan_gap_at_one_k_point_ev": 2.303}, "mean_of_all_stacks": {"electron_barrier_ev": 1.366, "hole_barrier_ev": 1.744, "percent_with_a_gap": 100.0}, "partly_crystallised": false, "strongest_bragg_peak_of_the_cations": 0.346, "closest_pair_across_without_hydrogen": {"atoms": "Se–O", "angstrom": 3.01}, "hydrogens_on_no_anion": 0, "oxygens_with_two_or_more_hydrogens": 0, "quench_ps": 14.1, "structure_from_learned_potential": {"lattice_angstrom": [[11.424, 0.0, 0.0], [-5.712, 9.894, 0.0], [0.0, 0.0, 25.35]], "sites_fractional": [["W", 0.1727, 0.6766, 0.068], ["Se", 0.8395, 0.3429, 0.0019], ["Se", 0.8393, 0.3436, 0.133], ["W", 0.3393, 0.0095, 0.0686], ["Se", 0.006, 0.6772, 0.0022], ["Se", 0.0062, 0.6764, 0.1337], ["W", 0.1738, 0.1774, 0.0688], ["Se", 0.839, 0.8422, 0.0026], ["Se", 0.8393, 0.8431, 0.1341], ["W", 0.3389, 0.5092, 0.0683], ["Se", 0.0069, 0.1767, 0.0036], ["Se", 0.0052, 0.1767, 0.1335], ["W", 0.5033, 0.8405, 0.0682], ["Se", 0.173, 0.51, 0.0024], ["Se", 0.1721, 0.5097, 0.1337], ["W", 0.5049, 0.342, 0.0687], ["Se", 0.1727, 0.0106, 0.0038], ["Se", 0.1723, 0.0094, 0.1342], ["W", 0.6723, 0.6765, 0.0686], ["Se", 0.3398, 0.343, 0.0026], ["Se", 0.3392, 0.3433, 0.1344], ["W", 0.839, 0.0084, 0.0682], ["Se", 0.5057, 0.675, 0.0026], ["Se", 0.5049, 0.6755, 0.1341], ["W", 0.6721, 0.177, 0.0678], ["Se", 0.3388, 0.8431, 0.0024], ["Se", 0.3381, 0.8423, 0.1341], ["W", 0.8403, 0.5099, 0.0681], ["Se", 0.5052, 0.1762, 0.0026], ["Se", 0.5064, 0.176, 0.134], ["W", 0.0057, 0.843, 0.0685], ["Se", 0.6728, 0.5089, 0.0043], ["Se", 0.6731, 0.5096, 0.134], ["W", 0.0061, 0.3443, 0.068], ["Se", 0.6709, 0.008, 0.0031], ["Se", 0.671, 0.0083, 0.1324], ["Hf", 0.1145, 0.4386, 0.5829], ["Hf", 0.0281, 0.7202, 0.7147], ["O", 0.2782, 0.1551, 0.6466], ["O", 0.0955, 0.8262, 0.2603], ["O", 0.9237, 0.1796, 0.3492], ["O", 0.6694, 0.9931, 0.3424], ["Hf", 0.6849, 0.5912, 0.5227], ["O", 0.4212, 0.4492, 0.8129], ["Al", 0.8021, 0.4607, 0.8105], ["Hf", 0.7617, 0.1843, 0.31], ["Hf", 0.2289, 0.5619, 0.6982], ["N", 0.2006, 0.9416, 0.3594], ["O", 0.0449, 0.0947, 0.6993], ["Hf", 0.405, 0.6758, 0.5623], ["O", 0.5284, 0.9023, 0.4317], ["O", 0.6066, 0.9969, 0.8249], ["O", 0.8938, 0.5849, 0.8551], ["Hf", 0.7577, 0.9443, 0.8384], ["O", 0.4213, 0.6215, 0.4213], ["O", 0.4961, 0.3971, 0.4766], ["O", 0.8417, 0.0962, 0.8931], ["O", 0.0435, 0.0804, 0.4073], ["O", 0.8954, 0.6589, 0.5483], ["O", 0.8136, 0.8809, 0.6405], ["O", 0.567, 0.7519, 0.8281], ["O", 0.7007, 0.6646, 0.7391], ["N", 0.2353, 0.3712, 0.7227], ["N", 0.891, 0.8527, 0.3328], ["N", 0.484, 0.1264, 0.4246], ["Hf", 0.4362, 0.2997, 0.7787], ["O", 0.1502, 0.8855, 0.5734], ["N", 0.9714, 0.6733, 0.3681], ["O", 0.8771, 0.6434, 0.651], ["N", 0.1789, 0.9145, 0.8785], ["Hf", 0.0548, 0.267, 0.4115], ["O", 0.2494, 0.4901, 0.5233], ["O", 0.808, 0.9603, 0.4534], ["Al", 0.3029, 0.6146, 0.3722], ["O", 0.07, 0.5922, 0.565], ["Hf", 0.9843, 0.782, 0.8514], ["O", 0.116, 0.477, 0.3706], ["Hf", 0.9354, 0.2646, 0.8344], ["O", 0.3053, 0.769, 0.3648], ["Hf", 0.6457, 0.6291, 0.8222], ["O", 0.6489, 0.9009, 0.7313], ["N", 0.7279, 0.4049, 0.4354], ["Hf", 0.592, 0.2816, 0.4902], ["O", 0.5217, 0.6201, 0.5199], ["N", 0.8803, 0.1815, 0.6837], ["O", 0.8773, 0.5224, 0.7454], ["O", 0.6149, 0.5264, 0.8875], ["O", 0.6552, 0.1411, 0.5011], ["O", 0.0327, 0.2118, 0.4916], ["Al", 0.6194, 0.1531, 0.8084], ["Hf", 0.6798, 0.4993, 0.6959], ["O", 0.6184, 0.4979, 0.3503], ["O", 0.2693, 0.8959, 0.4556], ["Hf", 0.2686, 0.9723, 0.8058], ["N", 0.8194, 0.8061, 0.8465], ["O", 0.8123, 0.0578, 0.5683], ["O", 0.2552, 0.3598, 0.422], ["Hf", 0.2424, 0.4442, 0.8018], ["O", 0.3941, 0.2665, 0.3715], ["O", 0.2622, 0.1162, 0.7586], ["N", 0.8858, 0.0979, 0.7878], ["Hf", 0.3103, 0.3532, 0.5008], ["O", 0.091, 0.6345, 0.4475], ["Hf", 0.6022, 0.7732, 0.4537], ["O", 0.6451, 0.4395, 0.7858], ["Hf", 0.8759, 0.3523, 0.7062], ["Hf", 0.4877, 0.9764, 0.367], ["Hf", 0.5974, 0.301, 0.3684], ["O", 0.3218, 0.785, 0.5343], ["O", 0.0317, 0.0175, 0.5712], ["O", 0.3574, 0.321, 0.5737], ["Hf", 0.1197, 0.7513, 0.5137], ["Hf", 0.364, 0.3827, 0.6505], ["O", 0.4304, 0.102, 0.5402], ["Hf", 0.4325, 0.4646, 0.3779], ["Hf", 0.9476, 0.8206, 0.601], ["O", 0.2854, 0.6284, 0.789], ["N", 0.5685, 0.5487, 0.6458], ["N", 0.2273, 0.1402, 0.4904], ["N", 0.5652, 0.1453, 0.32], ["O", 0.7504, 0.3837, 0.6566], ["N", 0.1232, 0.3425, 0.8656], ["O", 0.3772, 0.9122, 0.7695], ["O", 0.1051, 0.2705, 0.6075], ["Hf", 0.4594, 0.9621, 0.4952], ["O", 0.7221, 0.6656, 0.4522], ["N", 0.0751, 0.8311, 0.7807], ["O", 0.8999, 0.3391, 0.5613], ["O", 0.77, 0.3008, 0.8362], ["O", 0.6918, 0.4204, 0.5501], ["Hf", 0.9496, 0.0981, 0.6297], ["Al", 0.1624, 0.776, 0.3987], ["O", 0.4841, 0.339, 0.7042], ["Hf", 0.8714, 0.4943, 0.5928], ["Al", 0.0393, 0.2301, 0.7312], ["O", 0.0262, 0.8508, 0.475], ["O", 0.7777, 0.7912, 0.5485], ["O", 0.4719, 0.1648, 0.8182], ["Hf", 0.8473, 0.196, 0.5093], ["O", 0.5573, 0.7946, 0.615], ["O", 0.9211, 0.3181, 0.4419], ["O", 0.5759, 0.8665, 0.5228], ["Al", 0.76, 0.0735, 0.7343], ["Hf", 0.6229, 0.7371, 0.68], ["O", 0.0259, 0.4646, 0.6548], ["N", 0.297, 0.545, 0.6254], ["O", 0.0705, 0.8878, 0.6711], ["Hf", 0.8343, 0.9692, 0.37], ["Hf", 0.2628, 0.0953, 0.5688], ["O", 0.4384, 0.6819, 0.7122], ["Hf", 0.4659, 0.8061, 0.7759], ["Hf", 0.7841, 0.6751, 0.3752], ["Al", 0.6996, 0.8823, 0.573], ["N", 0.0256, 0.376, 0.7664], ["Hf", 0.287, 0.0939, 0.4181], ["Al", 0.1709, 0.054, 0.6976], ["O", 0.8112, 0.3668, 0.341], ["O", 0.8118, 0.1873, 0.237], ["O", 0.1847, 0.7081, 0.6993], ["Al", 0.0344, 0.8296, 0.322], ["Hf", 0.0037, 0.0065, 0.4853], ["O", 0.6936, 0.1857, 0.7442], ["O", 0.6667, 0.7749, 0.3798], ["O", 0.349, 0.5247, 0.3276], ["Hf", 0.9188, 0.4831, 0.4048], ["H", 0.2599, 0.9717, 0.3261], ["H", 0.7624, 0.1259, 0.2088], ["H", 0.038, 0.7731, 0.2319], ["H", 0.1027, 0.4546, 0.3334], ["H", 0.1552, 0.3244, 0.9004], ["H", 0.2199, 0.944, 0.9149], ["H", 0.8849, 0.1032, 0.9268], ["H", 0.6818, 0.5423, 0.9138]]}, "structure_after_r2scan": {"lattice_angstrom": [[11.424, 0.0, 0.0], [-5.712, 9.894, 0.0], [0.0, 0.0, 25.35]], "sites_fractional": [["W", 0.1522, 0.7328, 0.0657], ["Se", 0.8182, 0.4002, 0.9995], ["Se", 0.8183, 0.399, 0.132], ["W", 0.3188, 0.0659, 0.066], ["Se", 0.9843, 0.7328, 0.0001], ["Se", 0.9853, 0.7327, 0.1315], ["W", 0.153, 0.2331, 0.0662], ["Se", 0.8178, 0.898, 0.0008], ["Se", 0.8191, 0.9003, 0.1325], ["W", 0.3181, 0.5658, 0.066], ["Se", 0.9864, 0.2338, 0.0007], ["Se", 0.9864, 0.2338, 0.1317], ["W", 0.4837, 0.8977, 0.0658], ["Se", 0.152, 0.5662, 0.9997], ["Se", 0.1514, 0.5661, 0.1319], ["W", 0.4852, 0.3994, 0.0664], ["Se", 0.1518, 0.0664, 0.0002], ["Se", 0.1525, 0.0662, 0.1322], ["W", 0.6515, 0.7328, 0.067], ["Se", 0.3197, 0.3999, 0.0002], ["Se", 0.3185, 0.3996, 0.1322], ["W", 0.8191, 0.0661, 0.066], ["Se", 0.4854, 0.7319, 0.0001], ["Se", 0.4838, 0.7321, 0.1323], ["W", 0.6519, 0.2337, 0.0656], ["Se", 0.3191, 0.8991, 0.0001], ["Se", 0.3179, 0.8989, 0.132], ["W", 0.8178, 0.5655, 0.0663], ["Se", 0.485, 0.2334, 0.9998], ["Se", 0.4854, 0.2323, 0.132], ["W", 0.9854, 0.9001, 0.0663], ["Se", 0.6515, 0.5672, 0.0014], ["Se", 0.6518, 0.5658, 0.1328], ["W", 0.9849, 0.4003, 0.0658], ["Se", 0.6515, 0.0657, 0.0001], ["Se", 0.6499, 0.0649, 0.1303], ["Hf", 0.1203, 0.4234, 0.5834], ["Hf", 0.031, 0.703, 0.7163], ["O", 0.2824, 0.1397, 0.6469], ["O", 0.102, 0.812, 0.2616], ["O", 0.9287, 0.1653, 0.3496], ["O", 0.6739, 0.9801, 0.3432], ["Hf", 0.6945, 0.5807, 0.5232], ["O", 0.4263, 0.4308, 0.8136], ["Al", 0.8062, 0.443, 0.8111], ["Hf", 0.7667, 0.1721, 0.311], ["Hf", 0.2349, 0.5472, 0.6992], ["N", 0.2085, 0.9252, 0.3601], ["O", 0.0505, 0.0804, 0.6995], ["Hf", 0.4117, 0.6618, 0.563], ["O", 0.5341, 0.8892, 0.432], ["O", 0.6132, 0.9796, 0.8253], ["O", 0.8969, 0.5674, 0.8562], ["Hf", 0.765, 0.9261, 0.8338], ["O", 0.4268, 0.6076, 0.424], ["O", 0.4963, 0.3826, 0.474], ["O", 0.8423, 0.0729, 0.8907], ["O", 0.0495, 0.0661, 0.4086], ["O", 0.9018, 0.6449, 0.5489], ["O", 0.8193, 0.8662, 0.6408], ["O", 0.5715, 0.7309, 0.8294], ["O", 0.7035, 0.6455, 0.7398], ["N", 0.2388, 0.3566, 0.7231], ["N", 0.8983, 0.8394, 0.3343], ["N", 0.4885, 0.1115, 0.4253], ["Hf", 0.4417, 0.282, 0.7787], ["O", 0.1564, 0.8692, 0.5751], ["N", 0.9757, 0.6591, 0.3699], ["O", 0.8827, 0.6281, 0.6513], ["N", 0.1804, 0.9112, 0.8797], ["Hf", 0.0594, 0.2518, 0.4122], ["O", 0.2573, 0.4779, 0.5246], ["O", 0.8136, 0.9513, 0.4542], ["Al", 0.3094, 0.5978, 0.374], ["O", 0.075, 0.5763, 0.5653], ["Hf", 0.9887, 0.7655, 0.8532], ["O", 0.1227, 0.4613, 0.3718], ["Hf", 0.9391, 0.2488, 0.8341], ["O", 0.3105, 0.7512, 0.366], ["Hf", 0.6502, 0.6091, 0.822], ["O", 0.6627, 0.8837, 0.7363], ["N", 0.7318, 0.3917, 0.4373], ["Hf", 0.5931, 0.2672, 0.4921], ["O", 0.5329, 0.6103, 0.5219], ["N", 0.8854, 0.1673, 0.683], ["O", 0.8815, 0.5062, 0.7463], ["O", 0.6288, 0.4997, 0.8858], ["O", 0.6609, 0.1299, 0.5016], ["O", 0.0408, 0.2001, 0.493], ["Al", 0.6233, 0.1344, 0.809], ["Hf", 0.6819, 0.4806, 0.696], ["O", 0.6237, 0.4832, 0.3517], ["O", 0.275, 0.8806, 0.4562], ["Hf", 0.2722, 0.9579, 0.8069], ["N", 0.8228, 0.7859, 0.8447], ["O", 0.8204, 0.0434, 0.5685], ["O", 0.2588, 0.345, 0.423], ["Hf", 0.249, 0.4261, 0.8028], ["O", 0.397, 0.2498, 0.3723], ["O", 0.267, 0.0995, 0.7583], ["N", 0.8958, 0.0857, 0.7861], ["Hf", 0.3109, 0.3357, 0.5016], ["O", 0.0963, 0.6191, 0.4487], ["Hf", 0.6079, 0.7611, 0.4543], ["O", 0.6491, 0.4189, 0.7846], ["Hf", 0.8813, 0.3375, 0.7062], ["Hf", 0.4907, 0.9612, 0.3675], ["Hf", 0.6007, 0.2855, 0.3698], ["O", 0.3288, 0.7717, 0.5353], ["O", 0.0407, 0.0034, 0.5723], ["O", 0.3665, 0.3062, 0.5733], ["Hf", 0.1279, 0.7369, 0.5149], ["Hf", 0.3676, 0.3676, 0.6496], ["O", 0.4348, 0.0866, 0.5403], ["Hf", 0.4402, 0.4488, 0.3813], ["Hf", 0.9542, 0.8049, 0.6024], ["O", 0.2935, 0.6098, 0.7898], ["N", 0.5742, 0.535, 0.6461], ["N", 0.2314, 0.1242, 0.4916], ["N", 0.5705, 0.1318, 0.321], ["O", 0.7556, 0.3687, 0.6567], ["N", 0.1253, 0.3237, 0.8659], ["O", 0.3795, 0.8912, 0.7744], ["O", 0.1146, 0.2564, 0.6076], ["Hf", 0.4663, 0.9489, 0.496], ["O", 0.7288, 0.6551, 0.4526], ["N", 0.0801, 0.8112, 0.7833], ["O", 0.9046, 0.3234, 0.5619], ["O", 0.7726, 0.2831, 0.8369], ["O", 0.6956, 0.4072, 0.5507], ["Hf", 0.9573, 0.0843, 0.6302], ["Al", 0.1681, 0.7595, 0.3997], ["O", 0.4864, 0.3228, 0.7042], ["Hf", 0.8764, 0.4786, 0.593], ["Al", 0.042, 0.213, 0.7325], ["O", 0.0344, 0.839, 0.4762], ["O", 0.7887, 0.7817, 0.5482], ["O", 0.4762, 0.1469, 0.818], ["Hf", 0.8515, 0.1802, 0.5099], ["O", 0.5645, 0.7809, 0.6157], ["O", 0.9249, 0.3017, 0.4427], ["O", 0.5829, 0.8546, 0.5236], ["Al", 0.7666, 0.0585, 0.7336], ["Hf", 0.6286, 0.7225, 0.6804], ["O", 0.0316, 0.4488, 0.6552], ["N", 0.3032, 0.5294, 0.6264], ["O", 0.076, 0.8719, 0.6732], ["Hf", 0.8392, 0.956, 0.3703], ["Hf", 0.2674, 0.0789, 0.5697], ["O", 0.4448, 0.6748, 0.7113], ["Hf", 0.4724, 0.7888, 0.7779], ["Hf", 0.7901, 0.6607, 0.376], ["Al", 0.7066, 0.8685, 0.5738], ["N", 0.0292, 0.3613, 0.7671], ["Hf", 0.2894, 0.0785, 0.4189], ["Al", 0.1758, 0.0393, 0.6977], ["O", 0.8162, 0.3525, 0.3432], ["O", 0.8135, 0.1837, 0.2371], ["O", 0.1874, 0.6912, 0.7018], ["Al", 0.0406, 0.8142, 0.3237], ["Hf", 0.0068, 0.9909, 0.487], ["O", 0.6977, 0.1673, 0.7446], ["O", 0.6732, 0.7628, 0.3804], ["O", 0.3597, 0.5104, 0.3303], ["Hf", 0.921, 0.4665, 0.4068], ["H", 0.2648, 0.9603, 0.3262], ["H", 0.7534, 0.1417, 0.2076], ["H", 0.0416, 0.7756, 0.2322], ["H", 0.1081, 0.4396, 0.3345], ["H", 0.1601, 0.311, 0.901], ["H", 0.2239, 0.9452, 0.9154], ["H", 0.8918, 0.0793, 0.9224], ["H", 0.7077, 0.5097, 0.9036]]}, "definitions": "The barrier for holes is the channel's valence edge less the insulator's, and that for electrons is the insulator's conduction edge less the channel's. By our own rule, the glass's valence edge passes over one filled level for every 20 anions, which in oxides usually puts it 0.2 to 0.7 eV under the highest, and with nitrogen can put it further. Its conduction edge passes over up to as many empty levels that are spread over fewer than ten atoms.", "run_times": ["r²SCAN and HSE06 on the channel in our DFT code, 2 runs (3 to 12 atoms): 24 to 45 s each on 16 vCPUs (AMD EPYC, Intel Xeon).", "melt, quench and vibrations of the glass with PET-MAD, 6 runs (109 atoms): 2,021 to 3,197 s each on 4 vCPUs (AMD EPYC).", "r²SCAN relaxation of the glass in our DFT code, 6 runs (109 atoms): 165 to 440 s each on 16 vCPUs (AMD EPYC).", "levels of the glass in our DFT code, once with HSE06 and twice with dielectric-dependent PBE0, 6 runs (109 atoms): 573 to 859 s each on 16 vCPUs (AMD EPYC, Intel Xeon).", "melt and quench of the film with PET-MAD, 16 runs (137 atoms): 1,731 to 6,063 s each on 4 vCPUs (AMD EPYC).", "relaxation of the sheet on the film with PET-MAD and D3, 16 runs (173 atoms): 442 to 648 s each on 4 vCPUs (AMD EPYC).", "r²SCAN+rVV10 relaxation of the stack in our DFT code, 16 runs (173 atoms): 139 to 261 s each on 16 vCPUs (AMD EPYC, Intel Xeon)."]}